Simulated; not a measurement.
{"formula": "Y2Pd3Ge2", "space_group": "C2/m", "property": "Bader charges", "method": {"name": "r²SCAN, with Bader's analysis of the density", "program": "our DFT code", "known_error": "In our tests on over 100 crystals, our DFT code's and VASP's mean charges of an element differed by 0.01 e in the median, and by about 0.3 e at most, in perchlorates, where our DFT code's match a calculation with all the electrons."}, "notes": ["Sites are numbered by element in the order of the structure's list, and are given only where an element's atoms differ by 0.05 e or more.", "A Bader charge is not an oxidation state: in a salt it's usually smaller, and in an alloy it also counts how the atoms share the space.", "Our own script averages the atoms' charges, and gives any maximum of the density on a bond between two like atoms of a non-metal or metalloid to those atoms.", "Electrons between the atoms, as in an electride, count as an atom's unless the density has a maximum there."], "values": {"mean_charges_e": {"Y": 1.7, "Pd": -0.78, "Ge": -0.54}, "charges_of_unlike_sites_e": {"Pd1": -0.68, "Pd2": -0.83}, "mean_basin_volumes_Å3": {"Y": 15.3, "Pd": 20.5, "Ge": 19.4}}, "structure": {"cell": {"a": 10.266, "b": 3.979, "c": 6.972, "beta": 113.12}, "sites": [["Y", "4i", 0.3707, 0, 0.2369], ["Pd", "2a", 0, 0, 0], ["Pd", "4i", 0.1233, 0, 0.4349], ["Ge", "4i", 0.3445, 0, 0.7833]], "relaxed_in": "r²SCAN", "starting_structure": "a calculated one from the Alexandria database"}, "ground_state": {"method": "r²SCAN", "program": "our DFT code", "energy_above_hull_meV_per_atom": 67, "magnetic_order": "none"}, "run_times": {"this_property": ["Our DFT code, r²SCAN single point with Bader charges (7 atoms, 756 k-points): 17 s on 16 vCPUs (Intel Xeon)."]}}